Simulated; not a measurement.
{"formula": "Cs2MoBr4Cl2", "space_group": "C2/m", "property": "altermagnetism and spin splitting", "method": {"name": "r²SCAN+U+rVV10 (U = 2.7 eV on Mo)", "program": "dft", "known_error": "Its classing of a given order agreed with a second analysis for all 137 antiferromagnets in our tests, so it is as sure as the calculated order and structure."}, "notes": ["These values belong to the calculated collinear order, which may well not be the real one, and another order would have others.", "The remaining notes are on the crystal's structure and ground state.", "r²SCAN+U+rVV10 can choose the wrong magnetic order, or give one to a crystal that really has none."], "caution": "The crystal's structure or ground state is in some doubt; see the notes after the results.", "values": {"is_altermagnet": false, "largest_spin_moment_within_a_sphere_μB": 1.48}, "structure": {"cell": {"a": 12.675, "b": 7.463, "c": 6.116, "beta": 89.28}, "sites": [["Cs", "4i", 0.3335, 0, 0.2588], ["Mo", "2a", 0, 0, 0], ["Br", "8j", 0.0846, 0.2447, 0.2359], ["Cl", "4i", 0.1532, 0, 0.7709]], "relaxed_in": "r²SCAN+U+rVV10 (U = 2.7 eV on Mo)", "starting_structure": "a calculated one from the Alexandria database"}, "ground_state": {"method": "r²SCAN+U+rVV10", "program": "dft", "energy_above_hull_meV_per_atom": 25, "magnetic_order": "antiferromagnetic"}, "notes_on_the_results": {"notes": ["In the calculated order, spins are parallel out to 6.12 Å, and opposed in half of the Mo–Mo pairs at 7.35 Å and in all at 7.46 Å. The real crystal's pattern can be another.", "It isn't an altermagnet, since a translation takes one spin's atoms to the other's, which makes the two spins' bands the same at every k-point. None of the orders that were searched is one.", "The remaining notes are on the crystal's structure and ground state.", "The gap in r²SCAN+U+rVV10 may be too narrow, but a U on Mo or W can also open a gap in a crystal that is really a metal."]}}